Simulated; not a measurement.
{"title": "Cl* + H* → HCl(g), at the two atoms of one dimer (Si–Cl and Si–H) on Si(001)-2×1, with one Sn atom in the nearest like top site that isn't bonded to the site", "sort": "recombinative desorption", "process": "epitaxy on Si from the vapour, or its doping, pretreatment or contamination", "equation": "Cl* + H* → HCl(g)", "surface": "Si(001)-2×1, with one Sn atom in the nearest like top site that isn't bonded to the site: rows of dimers, eight to a cell. It is clean but for the reacting site. The site is the two atoms of one dimer (Si and Si), of which the first bears Cl and the second H. In the equation, * marks a group on the surface.", "series": [{"series": "recombinative desorption, as a guest atom changes (reaction: Cl* + H* → HCl(g); crystal: Si; face: (001)-2×1; cover of the other sites: none; at the two atoms of one dimer (Si–Cl and Si–H))", "what_changes": "a guest atom", "here": "with one Sn atom in the nearest like top site that isn't bonded to the site"}, {"series": "recombinative desorption, as the reaction changes (crystal: Si; face: (001)-2×1; cover of the other sites: none; site: the two atoms of one dimer; a guest atom: with one Sn atom in the nearest like top site that isn't bonded to the site)", "what_changes": "the reaction", "here": "Cl* + H* → HCl(g), at the two atoms of one dimer (Si–Cl and Si–H)"}, {"series": "recombinative desorption, as the cover of the other sites changes (reaction: Cl* + H* → HCl(g); crystal: Si; face: (001)-2×1; a guest atom: with one Sn atom in the nearest like top site that isn't bonded to the site; at the two atoms of one dimer (Si–Cl and Si–H))", "what_changes": "the cover of the other sites", "here": "none"}, {"series": "recombinative desorption, as the site changes (reaction: Cl* + H* → HCl(g); crystal: Si; face: (001)-2×1; cover of the other sites: none; a guest atom: with one Sn atom in the nearest like top site that isn't bonded to the site)", "what_changes": "the site", "here": "at the two atoms of one dimer (Si–Cl and Si–H)"}], "method": {"slab": "The slab has 7 atomic layers, and was built at the bulk's r²SCAN+rVV10 lattice constants. Its lowest two layers are held, as is the underside's ending of H. The top's reconstruction and cover were chosen, and weren't tested against others. For this record DFT relaxed all but the 64 held atoms of the slab's 146 (SnSi₁₁₁H₃₃Cl), in a periodic cell of 15.37 by 15.37 Å at 90° (2.36 nm²) that is 25 Å high.", "dft": "Plane-wave PAW DFT in our DFT code, with a cutoff of 510 eV (around which the plane waves fade out), the single k-point (0.25, 0.25), Gaussian smearing of 0.02 eV and a dipole correction. Each gas is one molecule in a box, at the same cutoff. Structures were converged on r²SCAN+rVV10's own forces, to 0.03 eV/Å unless a doubt says otherwise, by our optimiser, in which a learned potential only chooses the next point. Each energy is then a single point with a search for lower electronic states, magnetic ones included. The values in HSE06-D3(BJ), rev-vdW-DF2 and RPBE are such single points on r²SCAN+rVV10's structures, and not those methods' own minima or saddles. RPBE has no dispersion term, so can put a state that dispersion binds, as it does a large adsorbed molecule, far too high.", "search": "Paths were searched with the potential PET-MAD (PET-MAD-S 1.6, learned from r²SCAN without spin), with D3(BJ) added. From 3 choices of reacting atoms it relaxed 80 poses with the bonds half made, tried to climb from 4 of them to saddles, and drove the bonds from 10 other starts, and found 9 paths, repeats included. One of the lowest paths was then tried in DFT. A lower path, or another reaction altogether, may exist.", "zero_point_terms": "They are harmonic, from the vibrations of 8 atoms at and around the reacting bonds, with all the others held. Each is for r²SCAN+rVV10's own states, and needn't suit a method whose value is between others."}, "known_errors": ["This sort of step missed our check against measurements. Against 6 measured barriers to the desorption of H₂ from Si, Ge and diamond, and of HCl and HBr from Ge, with zero-point terms added and the lowest of our mechanisms for each, r²SCAN+rVV10 was off by 0.33 eV on average (15% of their mean size), and too high in 4. On the same structures the error was 0.34 eV (15%) in HSE06-D3(BJ), 0.43 eV (19%) in rev-vdW-DF2, 0.49 eV (21%) in RPBE. Of 8 differences over 0.3 eV between those cases, r²SCAN+rVV10 had the right sign in 8, and was off by 0.63 eV (39%) on average. Most of the references rest on desorption peaks with an assumed prefactor, and are uncertain by about 15%. The largest misses, on diamond, are each for one mechanism. ", "In 94 random steps of this kind, a second search with two to four times the tries found a path more than 0.1 eV lower, or one with no barrier, in 6, where barriers averaged 1.0 eV. Six slower ones hadn't ended, and neither search can find a mechanism that wasn't among its routes.", "On our structures, mostly of non-metals, VASP's single points repeated 133 of r²SCAN+rVV10's barriers to 0.008 eV on average (1% of their mean size), and 159 reaction energies to 0.012 eV (1%). A finer k-mesh moved such values by under 0.01 eV on average (under 1%), and by 0.17 eV at most.", "Energies are electronic ones, extrapolated to no smearing, with no zero-point, thermal or entropy terms and no spin–orbit coupling. They hold for this slab and coverage, and the slab's size wasn't varied for this case."], "reacting_bonds": {"site_and_mechanism": "the two groups join and leave", "bonds_to_form": ["Cl146–H145"], "bonds_to_break": ["Si12–H145"], "bonds_free_to_break_or_stay": ["Si11–Cl146"]}, "outcome": "No saddle was found. The atoms were dragged into the product's bonding, and fell out of it when they were let go. So as far as it was followed, the step needs only the rise to the products apart. The rest of the way to the gas wasn't calculated.", "values": [{"quantity": "rise with no saddle", "definition": "The energy of the products apart less that of the surface before the step. r²SCAN+rVV10 found no saddle on the way. The other methods didn't test for one.", "eV": {"r²SCAN+rVV10": 2.88, "HSE06-D3(BJ)": 2.81, "rev-vdW-DF2": 2.63, "RPBE": 2.27}, "agreement": "The slab's 3 methods with dispersion span 0.25 eV, or 9% of r²SCAN+rVV10's value.", "zero_point_term_to_add_eV": {"r²SCAN+rVV10": -0.08}}, {"quantity": "reaction energy", "definition": "The energy of the products apart less that of the surface before the step. It's negative where the step releases energy. The surface after is the lowest of 3 relaxed forms.", "eV": {"r²SCAN+rVV10": 2.88, "HSE06-D3(BJ)": 2.81, "rev-vdW-DF2": 2.63, "RPBE": 2.27}, "agreement": "The slab's 3 methods with dispersion agree on the sign, and span 0.25 eV, or 9% of r²SCAN+rVV10's value. RPBE, without dispersion, has the same sign as r²SCAN+rVV10.", "zero_point_term_to_add_eV": {"r²SCAN+rVV10": -0.08}}], "notes": ["HSE06-D3(BJ)'s values are less sure, since the program warned of the surface before the step and the surface after the step (dispersion reference change)."], "states": {"about": "All of these are r²SCAN+rVV10's, unless a key names another method. An atom's number is its place in the cell, and a bonded neighbour is any atom within about 1.3 times the sum of the covalent radii, which at a saddle can be a mere contact. Energies count from the surface before the step, with any arriving gas far away. Stiff vibrations are the harmonic ones above 1300 cm⁻¹, of the atoms around the reacting bonds alone. Bader's charges are left out where their basins were doubtful, and on a slab with covalent bonds between like atoms, where their signs can mislead. Löwdin's are on another scale, and are too positive by the electrons that their orbitals miss, as their mean shows. A slab's gap and edges are those of the whole thin slab at its k-points, surface states and underside included, so they aren't the material's own. Those points omit Γ, so they can overstate even the slab's gap, and serve only to compare states. Where a molecule has no bound empty level, its LUMO is a state of its box. The dipole is the whole cell's, and is positive where its positive end is on top.", "in_order": [{"state": "the surface before the step", "is": "a minimum", "energy_eV": 0.0, "lengths_Å": {"Cl146–H145": 3.7, "Si12–H145": 1.49, "Si11–Cl146": 2.08}, "stiff_vibrations_per_cm": [2172], "bonded_neighbours_Å": {"Si11": "Cl146 2.08, Si23 2.34, Si27 2.35, Si12 2.41", "Si12": "H145 1.49, Si28 2.36, Si24 2.36, Si11 2.41", "H145": "Si12 1.49", "Cl146": "Si11 2.08"}, "loewdin_charges_e": {"Si11": 0.37, "Si12": 0.16, "H145": -0.03, "Cl146": -0.23, "mean of all atoms": 0.04}, "gap_eV": {"r²SCAN+rVV10": 0.65, "HSE06-D3(BJ)": 1.03}, "band_edges_from_the_vacuum_eV": {"r²SCAN+rVV10": {"highest_filled": -5.37, "lowest_empty": -4.72}, "HSE06-D3(BJ)": {"highest_filled": -5.54, "lowest_empty": -4.51}}, "dipole_e_Å": -0.33}, {"state": "the path's start", "is": "a minimum", "energy_eV": 0.0, "lengths_Å": {"Cl146–H145": 3.7, "Si12–H145": 1.49, "Si11–Cl146": 2.08}}, {"state": "the path's end", "is": "no minimum, but the point to which the atoms were dragged", "energy_eV": 2.73, "lengths_Å": {"Cl146–H145": 1.28, "Si12–H145": 3.48, "Si11–Cl146": 4.18}}, {"state": "the surface after the step", "is": "a minimum", "bonded_neighbours_Å": {"Si11": "Si23 2.31, Si27 2.31, Si12 2.34", "Si12": "Si11 2.34, Si28 2.38, Si24 2.39"}, "loewdin_charges_e": {"Si11": 0.24, "Si12": -0.13, "mean of all atoms": 0.04}, "gap_eV": {"r²SCAN+rVV10": 0.61, "HSE06-D3(BJ)": 0.98}, "band_edges_from_the_vacuum_eV": {"r²SCAN+rVV10": {"highest_filled": -5.31, "lowest_empty": -4.7}, "HSE06-D3(BJ)": {"highest_filled": -5.47, "lowest_empty": -4.48}}, "dipole_e_Å": -0.27}, {"state": "the leaving gas", "is": "a molecule of HCl", "lengths_Å": {"Cl146–H145": 1.28}, "stiff_vibrations_per_cm": [2971], "bonded_neighbours_Å": {"H145": "Cl146 1.28", "Cl146": "H145 1.28"}, "loewdin_charges_e": {"H145": 0.28, "Cl146": -0.19, "mean of all atoms": 0.05}, "homo_lumo_gap_eV": {"r²SCAN+rVV10": 7.77, "HSE06-D3(BJ)": 8.29}}]}, "structures": {"about": "Positions in Å of the reacting groups and the atoms that hold them, with the vacuum along +z. The slab is periodic in its plane, so two bonded atoms may be printed a cell apart. The minima and saddles are r²SCAN+rVV10's.", "the path's start": "Si11 8.34 7.70 14.92; Si12 10.75 7.68 14.99; Si23 7.77 5.73 13.80; Si24 11.45 5.79 13.75; Si27 7.80 9.68 13.79; Si28 11.43 9.58 13.75; H145 11.28 7.69 16.38; Cl146 7.61 7.71 16.88", "the surface after the step": "Si11 8.67 7.72 14.50; Si12 10.89 7.68 15.24; Si23 7.76 5.71 13.81; Si24 11.46 5.86 13.80; Si27 7.78 9.74 13.81; Si28 11.43 9.51 13.80"}, "run_times": ["relaxations with the learned potential PET-MAD and D3(BJ) (146 atoms): 56 s on 8 vCPUs (AMD EPYC).", "r²SCAN+rVV10 relaxation in our DFT code, with the learned potential PET-MAD choosing the steps, 7 runs (144 to 146 atoms): 90 to 310 s each on 16 vCPUs (AMD EPYC, Intel Xeon).", "r²SCAN+rVV10 single point in our DFT code, with a search for lower electronic states, 10 runs (144 to 146 atoms): 148 to 470 s each on 16 vCPUs (AMD EPYC, Intel Xeon).", "search for the step's paths with the learned potential PET-MAD and D3(BJ) (146 atoms): 1,963 s on 16 vCPUs (AMD EPYC).", "r²SCAN+rVV10 search for saddles and their ends in our DFT code, with the learned potential PET-MAD choosing the steps (146 atoms): 3,044 s on 16 vCPUs (AMD EPYC).", "r²SCAN+rVV10 relaxation of a molecule in our DFT code, with the learned potential PET-MAD choosing the steps (2 atoms): 23 s on 8 vCPUs (AMD EPYC).", "r²SCAN+rVV10 single point of a molecule in our DFT code, with a search for lower electronic states (2 atoms): 20 s on 8 vCPUs (AMD EPYC).", "rev-vdW-DF2 single point of a molecule in our DFT code, with a search for lower electronic states (2 atoms): 33 s on 8 vCPUs (Intel Xeon).", "RPBE single point of a molecule in our DFT code, with a search for lower electronic states (2 atoms): 11 s on 8 vCPUs (AMD EPYC).", "HSE06-D3(BJ) single point of a molecule in our DFT code, with a search for lower electronic states (2 atoms): 19 s on 8 vCPUs (AMD EPYC).", "rev-vdW-DF2 single point in our DFT code, with a search for lower electronic states, 2 runs (144 to 146 atoms): 89 to 94 s each on 16 vCPUs (AMD EPYC).", "RPBE single point in our DFT code, with a search for lower electronic states, 2 runs (144 to 146 atoms): 70 to 71 s each on 16 vCPUs (AMD EPYC).", "HSE06-D3(BJ) single point in our DFT code, with a search for lower electronic states, 2 runs (144 to 146 atoms): 24 to 26 s each on one H200.", "r²SCAN+rVV10 force constants by finite differences in our DFT code, 2 runs (144 to 146 atoms): 615 to 806 s each on 16 vCPUs (AMD EPYC, Intel Xeon).", "r²SCAN+rVV10 force constants by finite differences in our DFT code (2 atoms): 39 s on 8 vCPUs (AMD EPYC)."]}